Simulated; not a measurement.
{"formula": "Mo3Co3C", "space_group": "Fd-3m", "property": "magnetocrystalline anisotropy and orbital moments", "method": {"name": "r²SCAN with spin–orbit coupling, by second variation with a local stand-in for r²SCAN's exchange–correlation kernel in the spins' response", "program": "dft", "known_error": "We haven't tested its orbital moments against measurements."}, "notes": ["Orbital moments are means over a site's atoms, within atomic spheres, in second variation, and positive where parallel to the atom's spin.", "The finest k-mesh has 125 points, with 185 empty bands and a smearing of 0.1 eV.", "An element's sites are numbered as they come in the structure.", "The remaining notes are on the crystal's structure and ground state.", "r²SCAN puts the magnetic metals Cr, Fe and Co too low in energy beside many of their compounds, so one that has been made can seem unstable, most of all where that element is among its competing phases.", "r²SCAN can give a metal moments that are too large, or that the real one lacks, and can choose the wrong order."], "structure": {"origin_choice": 2, "cell": {"a": 11.054}, "sites": [["Mo", "48f", 0.4282, 0.125, 0.125], ["Co", "16c", 0, 0, 0], ["Co", "32e", 0.2047, 0.2047, 0.2047], ["C", "16d", 0.5, 0.5, 0.5]], "relaxed_in": "r²SCAN", "starting_structure": "a calculated one from the Materials Project"}, "values": {"anisotropy_constant_MJ_per_m3": null, "spin_magnetisation_T": 0.8, "orbital_moments_μB": {"spins along a": {"Mo": -0.007, "Co1": 0.081, "Co2": 0.075}}}, "ground_state": {"method": "r²SCAN", "program": "dft", "energy_above_hull_meV_per_atom": 60, "magnetic_order": "ferromagnetic"}, "notes_on_the_results": {"notes": ["Spin–orbit coupling is added to the collinear state by second variation. In r²SCAN the spin moments within atomic spheres are Mo 0.11, Co1 1.91, Co2 1.83 μB.", "The crystal and its order are cubic, so to second order in the coupling no direction is favoured. The fourth-order constant that is left isn't calculated. In a metal it is usually some hundredths of a MJ/m³, but can be much more where an atom has a large orbital moment."]}, "run_times": {"this_property": ["r²SCAN single point with force-theorem magnetic anisotropy (28 atoms, 5×5×5 k-mesh, spin-polarised): 83 s on 16 vCPUs (AMD EPYC)."]}}